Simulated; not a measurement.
{"formula": "Cr2XeF10", "space_group": "P-1", "property": "band gap and magnetic moments under pressure", "method": {"name": "r²SCAN+U+rVV10 (U = 1 eV on Cr), from cells of slightly less and more volume with the shape and atoms relaxed, at 0 K", "program": "dft", "known_error": "In our tests of r²SCAN on nine mostly stiff crystals without moments, the gap's dE/d ln V was on average 1.0 eV from the measured one and its dE/dP 7 meV per GPa, though a soft crystal's error per GPa can be many times that, and those tests say nothing of a magnet's slopes."}, "notes": ["Its molecules, chains or layers are only weakly bound to one another, so the modulus, and any slope per GPa, is rough.", "The slopes leave out spin–orbit coupling, which can change them.", "The remaining notes are on the crystal's structure and ground state.", "In our tests on five chlorides and bromides, the gap in r²SCAN with a U was up to 1.5 eV too narrow. We have tested no fluoride, whose gap may be several eV too narrow.", "r²SCAN+U+rVV10 can choose the wrong magnetic order, or give one to a crystal that really has none."], "caution": "Some of these results are doubtful; see the notes after them.", "values": {"gap_slope_with_pressure_meV_per_GPa": -5.2, "gap_slope_with_log_volume_eV": 0.11, "least_direct_gap_slope_with_log_volume_eV": 0.34, "log_moment_slope_with_log_volume": 0.02, "hydrostatic_bulk_modulus_GPa": 21.1}, "structure": {"cell": {"a": 8.357, "b": 9.118, "c": 10.274, "alpha": 77.2, "beta": 81.1, "gamma": 87.84}, "sites": [["Cr", "2i", 0.0856, 0.3406, 0.2085], ["Cr", "2i", 0.1039, 0.7443, 0.0608], ["Cr", "2i", 0.2143, 0.2522, 0.5241], ["Cr", "2i", 0.2899, 0.0802, 0.8749], ["Xe", "2i", 0.2999, 0.8784, 0.4301], ["Xe", "2i", 0.4223, 0.4843, 0.7745], ["F", "2i", 0.0554, 0.6496, 0.926], ["F", "2i", 0.0611, 0.5635, 0.1845], ["F", "2i", 0.0674, 0.1275, 0.5109], ["F", "2i", 0.0895, 0.654, 0.6744], ["F", "2i", 0.0946, 0.3886, 0.5781], ["F", "2i", 0.1066, 0.1494, 0.2291], ["F", "2i", 0.1036, 0.8394, 0.1871], ["F", "2i", 0.1306, 0.2233, 0.9204], ["F", "2i", 0.1291, 0.9287, 0.9263], ["F", "2i", 0.2213, 0.3493, 0.3395], ["F", "2i", 0.2154, 0.1389, 0.7056], ["F", "2i", 0.2541, 0.3927, 0.0827], ["F", "2i", 0.262, 0.6787, 0.4023], ["F", "2i", 0.3068, 0.7059, 0.0277], ["F", "2i", 0.3375, 0.0457, 0.0348], ["F", "2i", 0.3617, 0.0925, 0.4596], ["F", "2i", 0.405, 0.3306, 0.5222], ["F", "2i", 0.4259, 0.9627, 0.806], ["F", "2i", 0.4098, 0.7003, 0.7382], ["F", "2i", 0.4452, 0.2394, 0.8161]], "relaxed_in": "r²SCAN+U+rVV10 (U = 1 eV on Cr)", "starting_structure": "a measured one from the Crystallography Open Database"}, "ground_state": {"method": "r²SCAN+U+rVV10", "program": "dft", "energy_above_hull_meV_per_atom": 3, "band_gap_eV": 0.87, "band_gap_with_spin_orbit_eV": 0.87, "magnetic_order": "ferrimagnetic", "kind_of_order_is_decided_in_this_method": false}, "notes_on_the_results": {"notes": ["With 2% less and more volume (steps of 0.02 in ln V), and the shape and atoms relaxed, in the same magnetic order, the pressure changes by +0.46 and −0.39 GPa, which is a bulk modulus of 21.1 GPa. Each 1% of volume changes a by 0.50%, b by 0.31% and c by 0.24%, and the angles too.", "The r²SCAN+U+rVV10 gap changes by −3 meV when squeezed and by +2 meV when stretched, so dE/d ln V is 0.11 eV and dE/dP is −5.2 meV per GPa.", "The least direct gap changes by −7 meV when squeezed and by +6 meV when stretched, so its dE/d ln V is 0.34 eV and its dE/dP is −16.0 meV per GPa.", "The integral of the spin density's size, which is 0.34 μB per atom, changes by −0.04% when squeezed and by +0.04% when stretched, so d ln m/d ln V is 0.02. The net moment doesn't change.", "A slope of under 1 eV in the volume is within the method's error, so even its sign is unsure.", "The remaining notes are on the crystal's structure and ground state.", "The magnetic order is undecided, since the lowest states are too close to rank with confidence."]}, "run_times": {"this_property": ["r²SCAN+U+rVV10 relaxation in a fixed cell, 11 runs (52 atoms, 48 k-points, spin-polarised): from 1.9 min to 4.5 min (both of those: 4 steps) on 16 vCPUs, summing to 33 min.", "r²SCAN+U+rVV10 single point with band energies, 3 runs (52 atoms, 48 k-points, bands at 54 k-points, spin-polarised): 73 to 91 s each on 16 vCPUs (AMD EPYC), summing to 4.1 min.", "Together these used 9.9 vCPU-hours."]}}